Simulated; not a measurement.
{"formula": "IrSi4P4", "space_group": "P1", "property": "Mössbauer parameters", "of": {"nucleus": "193Ir"}, "method": {"name": "r²SCAN", "program": "dft", "known_error": "These runs use's own PAW data, which differ from the ground state's."}, "notes": ["Spin–orbit coupling is left out, which can move the gradients at and beside Ir. In our tests it moved some heavy elements' by next to nothing, and Bi's in Bi₂Se₃ by over half."], "values": {"sites": {"Ir": {"isomer_shift_mm_per_s": 0.06, "quadrupole_splitting_mm_per_s": -0.78, "Vzz_1e21_V_per_m2": -4.73, "asymmetry": 0.66, "Vzz_axis": "at 14° to its shortest bond (to Si)"}}}, "structure": {"cell": {"a": 4.952, "b": 5.688, "c": 6.163, "alpha": 84.43, "beta": 68.28, "gamma": 70.84}, "sites": [["Ir", "1a", 0, 0, 0], ["Si", "1a", 0.2274, 0.3574, 0.4318], ["Si", "1a", 0.3523, 0.5962, 0.8905], ["Si", "1a", 0.6699, 0.776, 0.2339], ["Si", "1a", 0.8393, 0.979, 0.6896], ["P", "1a", 0.1638, 0.0229, 0.3217], ["P", "1a", 0.3381, 0.2366, 0.7597], ["P", "1a", 0.6213, 0.4185, 0.1278], ["P", "1a", 0.7628, 0.648, 0.5737]], "relaxed_in": "r²SCAN", "starting_structure": "a calculated one from the Alexandria database"}, "ground_state": {"method": "r²SCAN", "program": "dft", "energy_above_hull_meV_per_atom": 100, "magnetic_order": "none"}, "notes_on_the_results": {"notes": ["The parameters are for atoms at rest. Velocities are for the γ ray of 73 keV. The splitting has the sign of eQVzz, for the ground level's tabulated quadrupole moment Q of +751 mb (Stone, IAEA, INDC(NDS)-0833, 2021).", "By Löwdin's projections in the DFT code, Ir's d orbitals hold 8.09 electrons, and dxy + dx²−y² − (dxz + dyz)/2 − dz² is −0.01, with z along the axis of Vzz. These counts move charge from anions to cations, so they compare only between sites with like neighbours, and to about 0.03 electron. A positive imbalance makes Vzz more positive, but uneven p orbitals, which aren't counted, often outweigh it.", "The isomer shift is against Ir metal, from the density at the nucleus by a straight line that is fitted to the measured shifts of 7 sites. So few sites make the known error itself unsure, and five of them are complex ions, which we calculated in salts of our own choice."]}, "run_times": {"this_property": ["r²SCAN single point with electric field gradients (9 atoms, 2,873 k-points): 1.9 min on 16 vCPUs (Intel Xeon).", "r²SCAN single point with electric field gradients on a coarser k-mesh as a check (9 atoms, 1,404 k-points): 1.8 min on 4 vCPUs (Intel Xeon).", "r²SCAN single point (9 atoms, 640 k-points): 17 s on 16 vCPUs (AMD EPYC).", "Together these used 43 vCPU-minutes."]}}